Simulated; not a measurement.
{"property": "adsorption energy", "adsorbate": "WF6", "adsorbate_name": "tungsten hexafluoride", "adsorbate_formula": "F6W", "surface": "bare monoclinic ZrO₂(001)", "series": ["Adsorption of WF6 on monoclinic ZrO₂(001), changing how the surface is ended"], "definition": "The energy of the slab with one adsorbate, less those of the relaxed clean slab and the free adsorbate, so that a negative one means binding. It has no zero-point, thermal or spin–orbit term.", "method": "Plane-wave PAW DFT, with a dipole correction and Gaussian smearing of 0.01 eV, extrapolated to none. r²SCAN+rVV10 relaxed the slabs at a cutoff of 570 eV with the Γ point. rev-vdW-DF2, RPBE-D3, HSE06-D3 and ωB97M-V are self-consistent single points on those structures, at 510 eV (570 for ωB97M-V). D3 is the dftd3 library's, with zero damping for RPBE and Becke–Johnson damping for HSE06. The free adsorbate is in a box, at Γ. The DFT code's cutoffs are the middle of a smooth edge, and its single points have its search for lower electronic states. The slab's runs have no spin, and that with the adsorbate was tested for a magnetic state.", "slab": "The slab was cut from the bulk crystal, with 4 trilayers, of which the lowest is held. Its back is bare and relaxed. Its cell has 64 O and 32 Zr, and one adsorbate on one side, which is 0.93 per nm².", "search": "The learned potential PET-MAD with D3 and another learned potential proposed poses from 240 starts and 48 further moves. DFT took a few steps in 10 trials, and went on to relax 2. The search was for the whole molecule, and didn't look for its reactions, whose products may lie much lower. Starts were put in contact, so a barrier may lie between the gas and a structure here.", "known_errors": "Against 25 measured energies of small molecules on bare MgO, TiO₂ and ZnO, r²SCAN+rVV10 passed our check. It missed them by 0.12 eV on average (20% of their mean), always binding too strongly, and changes between like cases by 0.08 eV (23%). The other methods' errors in the energies were 9% in rev-vdW-DF2, 17% in RPBE-D3, 24% in HSE06-D3 and 19% in ωB97M-V. None of those adsorbates had F or W, so this case counts as unchecked. In 76 adsorptions of molecules on silicon and, less often, its oxide and nitride, mostly weak ones, the mean differences from our values corrected to CCSD(T) were 8% (0.05 eV) for r²SCAN+rVV10, 10% for rev-vdW-DF2, 12% for ωB97M-V, 15% for RPBE-D3 and 17% for HSE06-D3. In 70 random cases, two searches that were at least as thorough as this one differed by over 0.05 eV in five (by up to 1.2 eV, or about 50%), and in a sixth only one of them found a minimum with the molecule whole. So a lower structure is missed in a few per cent or more. In 25 cases, 1.3 to 2 times the area moved the energy by 0.02 eV on average (1%), and 0.19 at most. In 27 cases on nine crystalline faces, a slab half as thick again moved it by 0.01 eV on average (1%) and 0.08 at most, but on rutile TiO₂(110) the thickness moved it by up to 0.3 eV (12%).", "notes": ["The energies here count from a higher, metastable form."], "adsorption_energy_eV": {"r²SCAN+rVV10": -3.56, "rev-vdW-DF2": -2.79, "RPBE-D3": -2.02, "HSE06-D3": -3.45, "ωB97M-V": -3.68}, "agreement": "The 5 functionals agree on the sign. They span 1.66 eV, or 47% of r²SCAN+rVV10's value.", "lower_product_from_another_start": {"about": "So in r²SCAN+rVV10 the whole adsorbate is at best metastable. The barrier to this wasn't calculated and may be high, and other products may lie lower.", "binding": "It is split into F4OW (with O from the slab, bonded to the surface's O and Zr) and 2 × F (bonded to the surface's Zr). Within the adsorbate 2 W–F bonds opened. Within the slab 3 Zr–O bonds opened.", "energy_from_the_same_zero_eV": {"r²SCAN+rVV10": -5.39, "rev-vdW-DF2": -4.7, "RPBE-D3": -4.21, "HSE06-D3": -5.56, "ωB97M-V": -5.76}}, "in_r²SCAN+rVV10": {"geometry": {"about": "A bond here is a distance within 0.4 Å of the sum of two covalent radii, or 0.3 Å with H.", "binding": "Its W is bonded to 1 O of the surface; 3 of its F are each bonded to 1 Zr of the surface; 1 of its F is bonded to 2 Zr of the surface. Within the slab 2 Zr–O bonds opened and 1 Zr–O bond formed.", "bonds_to_the_surface": {"adsorbate W (which had bonds to 6 F) to surface O (which had bonds to 2 Zr)": {"ang": [1.76], "bond_index_ICOBI": [1.48]}, "adsorbate F (which had bonds to 1 W) to surface Zr (which had bonds to 6 O)": {"ang": [2.24, 2.4], "bond_index_ICOBI": [0.28, 0.17]}, "adsorbate F (which had bonds to 1 W) to surface Zr (which had bonds to 5 O)": {"ang": [2.25, 2.32, 2.39], "bond_index_ICOBI": [0.28, 0.19, 0.18]}}, "height_of_its_lowest_F_over_the_outermost_O_ang": -0.7, "its_most_changed_bonds_free_and_adsorbed_ang": {"W–F": [[1.838, 2.075], [1.838, 2.054], [1.838, 2.015], [1.838, 1.948]]}, "largest_move_in_the_slab_but_for_H_ang": {"O": 2.32}, "shortest_distance_to_its_periodic_images_ang": 6.82}, "parts_of_the_energy_eV": {"straining_the_slab": 4.35, "straining_the_adsorbate": 5.0, "joining_the_two_in_those_shapes": -12.91}, "rVV10's_term_within_the_whole_eV": -0.54, "bader_charges_e": {"net_on_the_adsorbate's_atoms": -0.64, "at_its_closest_bonds_before_and_after": {"adsorbate W (which had bonds to 6 F)": [3.51, 3.34], "surface O (which had bonds to 2 Zr)": [-1.3, -1.02], "surface Zr (which had bonds to 5 O)": [2.61, 2.66], "adsorbate F (which had bonds to 1 W)": [-0.58, -0.7]}}, "dipole_of_the_free_adsorbate_debye": 0.0, "shift_of_the_vacuum_level_on_adsorption_eV": 0.42, "structure": {"about": "In Å, from the slab's nearest atom, with z along the outward normal.", "cell_ang": [[10.255, 0.0, 0.0], [0.0, 10.464, 0.0], [0.0, 0.0, 31.0]], "adsorbate": ["W -1.61 0.30 0.66", "F -1.90 0.35 -1.39", "F -2.05 -0.66 2.15", "F -1.85 -1.59 0.00", "F -3.62 0.19 0.25", "F -0.86 1.37 1.95", "F -2.26 2.08 0.20"], "nearest_atoms_of_the_slab": ["O 0.00 0.00 0.00", "Zr -0.60 -1.63 -1.85", "Zr -3.86 1.58 -1.51", "O -1.61 -0.56 -3.71", "O -2.49 2.73 -2.37", "O -2.28 -2.62 -2.42", "O 0.46 -2.90 -0.76", "O 0.27 2.74 -0.73", "O -4.47 -0.06 -2.64", "O -5.04 2.80 -0.62", "Zr -0.99 3.96 -1.76", "O 0.75 -0.26 -2.73", "O -4.89 -2.60 -0.71", "Zr -3.62 -3.83 -1.60", "O -2.17 5.32 -0.93", "Zr -6.00 -1.26 -1.79", "Zr -0.48 0.86 -4.53", "Zr 1.44 1.32 -1.54", "O 0.33 2.30 -3.30", "Zr -3.22 -1.69 -4.22", "O -7.19 0.12 -0.99"]}}, "orbital_levels_from_the_vacuum_eV": {"about": "A thin slab's edges differ from a thick crystal's, and may be those of either face. An empty level within 1.2 eV of the vacuum is left out.", "r²SCAN+rVV10": {"clean_slab_over_the_whole_zone": {"highest_filled": -7.34, "lowest_empty": -3.36}, "free_adsorbate": {"highest_filled": -11.17, "lowest_empty": -5.23}, "with_the_adsorbate_on_the_mesh": {"highest_filled": -7.74, "lowest_empty": -5.07, "shares_of_those_on_the_adsorbate": [0.0, 0.84]}}, "HSE06": {"clean_slab_over_the_whole_zone": {"highest_filled": -8.05, "lowest_empty": -2.99}, "free_adsorbate": {"highest_filled": -12.37, "lowest_empty": -4.98}, "with_the_adsorbate_on_the_mesh": {"highest_filled": -8.49, "lowest_empty": -4.75, "shares_of_those_on_the_adsorbate": [0.0, 0.83]}}}, "runs_below": "They are those on the slab with its adsorbate, and any that ran out of memory. The references' had like inputs, and are left out with their warnings. The first steps were stopped after six on purpose, which the DFT code can call a failure.", "run_times": ["relaxations with a learned potential, and not DFT (103 atoms): 33 s on one shared H100.", "search for poses with the learned potential PET-MAD-S 1.6.0 and D3 (103 atoms): 753 s on 16 vCPUs (Intel Xeon).", "r²SCAN+rVV10 first steps from several poses in the DFT code, 3 runs (103 atoms): 108 to 706 s each on 8 vCPUs (AMD EPYC, Intel Xeon).", "r²SCAN+rVV10 relaxation, 2 runs (103 atoms): 142 to 329 s each on 8 vCPUs (Intel Xeon).", "r²SCAN+rVV10 single point, 2 runs (103 atoms): 248 to 284 s each on 8 vCPUs (AMD EPYC, Intel Xeon).", "rev-vdW-DF2 and RPBE single points, 2 runs (103 atoms): 45 to 49 s each on 8 vCPUs (Intel Xeon).", "HSE06 single point, 2 runs (103 atoms): 295 to 465 s each on 8 vCPUs (AMD EPYC, Intel Xeon).", "ωB97M-V single point, 2 runs (103 atoms): 1,162 to 1,295 s each on 8 vCPUs (AMD EPYC)."]}